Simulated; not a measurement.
{"material": "GaN with Mg on 8.33% of the cation sites and Hf on 8.33% of the cation sites, as a (0001) film at 0% biaxial strain", "series": ["GaN with 4 Mg on cation sites and 4 X on cation sites, in a cell of 48 formula units, as a film at 0% strain: the element X changes", "GaN with 4 X on cation sites and 4 Hf on cation sites, in a cell of 48 formula units, as a film at 0% strain: the element X changes", "GaN with n Mg on cation sites and n Hf on cation sites, in a cell of 48 formula units, as a film at 0% strain: the number n changes", "GaN with 4 Mg on cation sites and 4 Hf on cation sites, in a cell of 48 formula units, as a film: the strain changes"], "method": "Plane-wave PAW DFT in our DFT code, with static nuclei, in a neutral periodic cell of 48 formula units, Ga40Mg4Hf4N48. Structures were searched with the learned potential PET-MAD, which also proposed the steps, and relaxed on r²SCAN+rVV10's forces at the k-point (¼, ¼, ¼). Values in r²SCAN, PBEsol and LDA are each relaxed again in that functional, on its own lattice, and HSE06's are single points on the r²SCAN+rVV10 structures. Energies, gaps and charges are taken on four k-points that include Γ, after a search for lower electronic states, which also tries spin in the main method, and in the others if the gap is narrow. A gap is between the last filled and the first empty level there, a defect's included. The smooth cutoff is centred at 570 eV, or 510 eV in HSE06. The film is a bulk cell with no surfaces, whose plane is held at this strain from the same composition's stress-free wurtzite phase (positive is tensile). Its height is free. The cations are in one fixed quasi-random arrangement. VASP 6.6.1 repeated the r²SCAN+rVV10 points at (¼, ¼, ¼) and 600 eV. Coordinations are Hoppe's effective ones, with their weighted bond lengths. The layered structure is the wurtzite's own cell, relaxed with each column's mean buckling held at zero, so it needn't be a minimum. Two cells' levels are lined up by the mean electrostatic potential at their N atoms. There is no vibrational, surface or interface energy.", "known_errors": ["The checks against measurements give mean differences, for r²SCAN+rVV10 unless another method is named. Our marks were set beforehand. A value's is in brackets, and changes between compositions or stresses have to be within 50% of their size, with 80% going the right way.", "The lattice constant a, against AlScN and GaScN films: 0.8% off on 13 values (mark 1%); the changes are 31% off; 9 of 9 go the right way. This met our marks.", "The ratio c/a, against AlScN, AlBN, GaScN and ZnMgO films: 0.9% off on 20 values (mark 1.5%); the changes are 33% off; 12 of 12 go the right way. This met our marks.", "The HSE06 gap, against AlScN, AlBN, AlYN and ZnMgO films: 12% off on 13 values (mark 10%); the changes are 39% off; 7 of 8 go the right way. This missed our marks.", "The dopant's share past which rock salt is lower than wurtzite, against where it first appears in films: 33% off on 4 values (mark 25%). This missed our marks. It's 49% against 35 to 40% in AlScN, 37% against 58% in ZnMgO, and 19% against 30% in AlCrN.", "Other dopants weren't checked, nor the effects of vacancies or strain.", "VASP's r²SCAN+rVV10 differs by 1% on 7 energies (of 339 meV per formula unit on average).", "In undoped crystals, on 33 energies (of 350 meV per formula unit on average), the differences from the RPA are 3% for r²SCAN+rVV10, 5% for r²SCAN, 9% for PBEsol, 6% for LDA and 4% for HSE06.", "A doped cell's stress-free phases are searched twice, the second time harder. So a lower form may remain.", "Another quasi-random arrangement of the dopants changed 36 energies between phases by 5% on average, and 27 meV per formula unit at most."], "energy_over_the_wurtzite_phase_meV_per_formula_unit": {"layered hexagonal (held flat)": {"r²SCAN+rVV10": 439.2, "r²SCAN": 436.0, "PBEsol": 417.6, "LDA": 437.1, "HSE06": 443.1, "r²SCAN+rVV10 in VASP": 446.8, "methods_agree_on_the_sign": "yes"}}, "lowest_of_these": {"r²SCAN+rVV10": "wurtzite", "r²SCAN": "wurtzite", "PBEsol": "wurtzite", "LDA": "wurtzite", "HSE06": "wurtzite", "r²SCAN+rVV10 in VASP": "wurtzite"}, "changes": {"from": "GaN with Mg on 8.33% of the cation sites and Hf on 8.33% of the cation sites, stress-free", "the layered hexagonal (held flat) phase's energy over the wurtzite phase's, in meV per formula unit": {"r²SCAN+rVV10": 98.9, "r²SCAN": 87.7, "PBEsol": 95.3, "LDA": 103.9, "HSE06": 100.2, "methods_agree_on_the_sign": "yes"}, "the wurtzite phase's gap, in eV": {"r²SCAN+rVV10": 0.0, "r²SCAN": 0.0, "PBEsol": 0.0, "LDA": 0.0, "HSE06": 0.0, "methods_agree_on_the_sign": "too close to tell"}, "the wurtzite phase's last filled and first empty levels, in eV": {"HSE06": [0.0, 0.0]}}, "phases": {"wurtzite": {"search": "PET-MAD relaxed 17 starts, of which 17 kept this phase, and r²SCAN+rVV10 refined 1.", "r²SCAN+rVV10": {"a_A": 3.229, "c_A": 5.189, "c_over_a": 1.607, "mean_u": 0.3806, "least_and_most_buckling_of_a_column_A": [0.47, 0.67], "volume_per_cation_site_A3": 23.42, "by_element": {"Ga": {"coordination": 4.0, "bond_A": 1.949, "bader_charge_e": 1.66}, "Mg": {"coordination": 4.0, "bond_A": 2.057, "bader_charge_e": 1.7}, "Hf": {"coordination": 4.0, "bond_A": 2.04, "bader_charge_e": 2.33}, "N": {"coordination": 3.9, "bond_A": 1.964, "bader_charge_e": -1.72}}, "mean_stress_in_the_plane_GPa": 0.0}, "r²SCAN": {"a_A": 3.235, "c_A": 5.201}, "PBEsol": {"a_A": 3.233, "c_A": 5.2}, "LDA": {"a_A": 3.203, "c_A": 5.153}, "gap_eV": {"r²SCAN+rVV10": 2.27, "r²SCAN": 2.27, "PBEsol": 1.8, "LDA": 2.01, "HSE06": 3.11}}, "layered hexagonal (held flat)": {"r²SCAN+rVV10": {"a_A": 3.229, "c_A": 4.956, "c_over_a": 1.535, "mean_u": 0.5, "least_and_most_buckling_of_a_column_A": [0.0, 0.0], "volume_per_cation_site_A3": 22.37, "by_element": {"Ga": {"coordination": 3.1, "bond_A": 1.86, "bader_charge_e": 1.69}, "Mg": {"coordination": 3.5, "bond_A": 1.986, "bader_charge_e": 1.7}, "Hf": {"coordination": 4.0, "bond_A": 2.023, "bader_charge_e": 2.36}, "N": {"coordination": 3.2, "bond_A": 1.879, "bader_charge_e": -1.75}}, "mean_stress_in_the_plane_GPa": -18.7}, "r²SCAN": {"a_A": 3.235, "c_A": 5.005}, "PBEsol": {"a_A": 3.233, "c_A": 4.969}, "LDA": {"a_A": 3.203, "c_A": 4.913}, "gap_eV": {"r²SCAN+rVV10": 2.05, "r²SCAN": 2.02, "PBEsol": 1.56, "LDA": 1.81, "HSE06": 2.85}, "last_filled_and_first_empty_levels'_shifts_from_the_wurtzite_phase_eV": {"HSE06": [0.49, 0.23]}}}, "r²SCAN+rVV10_structure_of_the_wurtzite_phase": {"cell_A": [[9.686, 0.0, 0.0], [0.0, 11.184, 0.0], [0.0, 0.0, 10.379]], "fractional_positions": {"Ga": "0.9990 0.9993 0.9982; 0.1665 0.2468 0.9981; 0.0019 0.1623 0.2513; 0.1644 0.4084 0.2499; 0.9997 0.9987 0.5021; 0.1655 0.2445 0.5027; 0.9998 0.1659 0.7500; 0.1663 0.4135 0.7503; 0.0043 0.5017 0.9948; 0.1612 0.7549 0.9952; 0.0010 0.6713 0.2544; 0.1631 0.9237 0.2529; 0.9973 0.5005 0.5068; 0.1613 0.7578 0.5050; 0.0010 0.6684 0.7485; 0.1666 0.9191 0.7498; 0.3335 0.9996 0.9982; 0.5015 0.2490 0.9984; 0.3324 0.1670 0.2509; 0.5000 0.4046 0.2511; 0.5012 0.2426 0.5037; 0.3349 0.1627 0.7501; 0.3334 0.4939 0.9992; 0.4998 0.7551 0.9905; 0.5018 0.9284 0.2545; 0.5027 0.7582 0.5077; 0.4979 0.9187 0.7501; 0.8320 0.2460 0.9940; 0.6659 0.1601 0.2520; 0.6682 0.9984 0.5030; 0.8334 0.2453 0.5051; 0.6649 0.1660 0.7506; 0.8340 0.4167 0.7526; 0.6626 0.4987 0.9905; 0.8379 0.7532 0.9940; 0.8346 0.9233 0.2524; 0.6711 0.4989 0.5102; 0.8363 0.7529 0.5058; 0.6686 0.6689 0.7493; 0.8352 0.9178 0.7514", "Mg": "0.3327 0.0018 0.4997; 0.4999 0.4125 0.7504; 0.3315 0.6683 0.7575; 0.6670 0.0003 0.9964", "Hf": "0.3285 0.6704 0.2309; 0.3322 0.4989 0.4962; 0.8364 0.4129 0.2452; 0.6689 0.6720 0.2481", "N": "0.9991 0.0018 0.1877; 0.1637 0.2473 0.1874; 0.9984 0.1653 0.4394; 0.1548 0.4123 0.4378; 0.9992 0.0022 0.6893; 0.1657 0.2481 0.6905; 0.9999 0.1662 0.9387; 0.1664 0.4142 0.9404; 0.0087 0.5055 0.1870; 0.1540 0.7594 0.1866; 0.9989 0.6645 0.4411; 0.1578 0.9156 0.4364; 0.0002 0.4994 0.6930; 0.1596 0.7548 0.6895; 0.0008 0.6654 0.9379; 0.1654 0.9186 0.9403; 0.3317 0.0014 0.1902; 0.5023 0.2443 0.1893; 0.3323 0.1771 0.4352; 0.5120 0.4127 0.4396; 0.3313 0.9990 0.6957; 0.4997 0.2404 0.6871; 0.3332 0.1672 0.9411; 0.4979 0.4161 0.9483; 0.3329 0.4883 0.1981; 0.5022 0.7627 0.1852; 0.3329 0.6759 0.4324; 0.5082 0.9153 0.4386; 0.3247 0.4971 0.6856; 0.5065 0.7525 0.6913; 0.3304 0.6643 0.9664; 0.4924 0.9149 0.9367; 0.6690 0.9994 0.1944; 0.8342 0.2411 0.1868; 0.6695 0.1653 0.4403; 0.8343 0.4150 0.4421; 0.6693 0.9996 0.6912; 0.8341 0.2511 0.6914; 0.6664 0.1744 0.9361; 0.8354 0.4177 0.9458; 0.6599 0.4978 0.1867; 0.8419 0.7553 0.1869; 0.6687 0.6654 0.4441; 0.8345 0.9156 0.4407; 0.6749 0.5037 0.6933; 0.8351 0.7510 0.6912; 0.6680 0.6675 0.9435; 0.8415 0.9135 0.9366"}}, "run_times": ["one phase's search with PET-MAD, and its r²SCAN+rVV10 relaxations in our DFT code, 2 runs (96 atoms): 146 to 188 s each on 8 vCPUs (AMD EPYC).", "one phase's r²SCAN+rVV10 relaxations in our DFT code as a clamped film, with starts and steps from PET-MAD (96 atoms): 127 s on 8 vCPUs (Intel Xeon).", "one route's r²SCAN+rVV10 relaxations and elastic bands in our DFT code, with starts and steps from PET-MAD (96 atoms): 681 s on 8 vCPUs (AMD EPYC 9755).", "r²SCAN+rVV10 single points in our DFT code, with a search for lower electronic states and Bader charges (96 atoms): 915 s on 8 vCPUs (AMD EPYC 9755).", "the phases, bands and saddle relaxed again in r²SCAN, in our DFT code, with steps from PET-MAD (96 atoms): 770 s on 8 vCPUs (AMD EPYC 9755).", "r²SCAN single points in our DFT code, with a search for lower electronic states (96 atoms): 382 s on 8 vCPUs (AMD EPYC 9755).", "the phases, bands and saddle relaxed again in PBEsol, in our DFT code, with steps from PET-MAD (96 atoms): 602 s on 8 vCPUs (AMD EPYC 9755).", "PBEsol single points in our DFT code, with a search for lower electronic states (96 atoms): 81 s on 8 vCPUs (AMD EPYC 9755).", "the phases, bands and saddle relaxed again in LDA, in our DFT code, with steps from PET-MAD (96 atoms): 502 s on 8 vCPUs (AMD EPYC 9755).", "LDA single points in our DFT code, with a search for lower electronic states (96 atoms): 75 s on 8 vCPUs (AMD EPYC 9755).", "HSE06 single points in our DFT code, with a search for lower electronic states (96 atoms): 33 s on one H100."]}